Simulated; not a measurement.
{"formula": "SrAg4In4", "space_group": "I4/m", "property": "plasma frequency and Fermi velocity", "method": {"name": "r²SCAN", "program": "The DFT code and BoltzTraP2 26.3.1", "known_error": "In our tests on 28 metals, its plasma frequencies missed the measured ones by 13% in the median and were mostly too high, most of all in the magnets Fe and FeSn, at 1.7 and 2.6 times the measured."}, "notes": ["BoltzTraP2 interpolated the bands from 2576 irreducible k-points. The sums over the Fermi surface are at 300 K, without spin–orbit coupling. The plasma frequency is Drude's, unscreened. All electrons are taken to have one mean free path λ, which isn't calculated. Correlations that make electrons heavier are left out."], "values": {"plasma_frequency_eV": 4.73, "rms_fermi_velocity_1e5_m_per_s": 7.93, "resistivity_times_mean_free_path_1e-16_ohm_m2": 18.4, "lowest_plasma_frequency_eV": 4.22, "highest_plasma_frequency_eV": 5.61, "resistivity_times_mean_free_path_along_best_axis_1e-16_ohm_m2": 13.0, "resistivity_times_mean_free_path_along_worst_axis_1e-16_ohm_m2": 23.3}, "structure": {"cell": {"a": 9.331, "c": 4.952}, "sites": [["Sr", "2a", 0, 0, 0], ["Ag", "8h", 0.2973, 0.3956, 0], ["In", "8h", 0.1037, 0.6311, 0]], "relaxed_in": "r²SCAN", "starting_structure": "a calculated one from the Alexandria database"}, "ground_state": {"method": "r²SCAN", "program": "dft", "energy_above_hull_meV_per_atom": 123, "magnetic_order": "none"}, "notes_on_the_results": {"notes": ["The plasma frequency is 4.22 eV in the ab plane and 5.61 along c, with a root mean square of 4.73. On their own k-mesh, these sums have 0.33 states per eV and atom at the Fermi level.", "The resistivity times λ is 23.3 × 10⁻¹⁶ Ω m² in the ab plane and 13.0 along c, with a harmonic mean of 18.4."]}, "run_times": {"this_property": ["r²SCAN single point with band energies (9 atoms, 256 k-points, bands at 56 k-points): 17 s on 4 vCPUs (Intel Xeon).", "r²SCAN single point with band energies, 10 runs (9 atoms, 256 k-points): from 13 s (bands at 320 k-points) to 51 s (bands at 1,076 k-points) on 16 vCPUs, summing to 4.6 min.", "BoltzTraP2, band interpolation and Boltzmann transport, 5 runs (9 atoms, 8 bands): from 7 s (56 irreducible k-points) to 38 s (2,576 irreducible k-points) on 4 vCPUs (AMD EPYC), summing to 71 s.", "Together these used 79 vCPU-minutes."]}}